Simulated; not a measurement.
{"formula": "KTl(BH4)2", "space_group": "R-3m", "property": "orbital make-up of the electronic states", "method": {"name": "r²SCAN, with Löwdin's projections of the states", "program": "our DFT code", "known_error": "In our tests on 61 crystals, our DFT code and VASP agreed within 0.05 eV on a centre and 1 point on a share nine times in ten, but another choice of orbitals often changes a share by 10 to 60% of itself, and typically moves a centre by 0.1 eV, or by 0.3 for an early metal's d and 0.7 for a metal's p."}, "notes": ["Our DFT code projects the states on free atoms' orbitals, made orthogonal by Löwdin's method, and our own script averages over energy, so counts and shares are approximate.", "A shell's centre is the mean energy of the middle 80% of its filled states, over all its element's atoms, and its marks are the means around their 10% and 90% points. Its count includes its share of the bonds, so a formally empty shell has one too.", "Energies are from the valence-band top, and states are counted down to −12 eV, or −17 for K 3p, Tl 6s, Tl 6p and B 2p. A shell may have gaps between its marks, so its centre is a mean and needn't be a level. Weight in a distant band can pull a mark far out, and the centre too.", "The shares of the highest filled and the lowest empty state are means over any states that are degenerate with them. Those within 0.3 eV can differ, since a flatter band nearby can outweigh that state.", "The rest of the states lies in shells that aren't named, such as most elements' outer s, or in no orbital, as between the atoms. Most metals' empty p shells aren't projected on, so their neighbours' counts and shares take in part of that weight.", "These states are calculated without spin–orbit coupling, which would split Tl 6p.", "The remaining notes are on the crystal's structure and ground state.", "The gap in r²SCAN is typically 20 to 30% too narrow, by our tests.", "With spin–orbit coupling a gap in r²SCAN is usually too narrow, so it needn't be nearer the real one than the gap without."], "structure": {"cell": {"a": 4.803, "c": 22.448}, "sites": [["K", "3a", 0, 0, 0], ["Tl", "3b", 0, 0, 0.5], ["B", "6c", 0, 0, 0.2541], ["H", "6c", 0, 0, 0.3087], ["H", "18h", 0.1386, 0.8614, 0.7645]], "relaxed_in": "r²SCAN", "starting_structure": "a calculated one, made by putting other elements into a structure from the Materials Project or the Crystallography Open Database and relaxing it with the learned potential PET-OMat"}, "values": {"filled_shells": {"K 3p": {"electrons_per_atom": 6.0, "centre_eV": -11.64, "lower_mark_eV": -11.7, "upper_mark_eV": -11.6}, "Tl 6s": {"electrons_per_atom": 2.0, "centre_eV": -2.28, "lower_mark_eV": -3.9, "upper_mark_eV": -0.3}, "Tl 6p": {"electrons_per_atom": 0.4, "centre_eV": -3.08, "lower_mark_eV": -6.9, "upper_mark_eV": -1.4}, "B 2p": {"electrons_per_atom": 2.8, "centre_eV": -1.48, "lower_mark_eV": -2.7, "upper_mark_eV": -0.8}, "H 1s": {"electrons_per_atom": 1.0, "centre_eV": -2.72, "lower_mark_eV": -6.9, "upper_mark_eV": -0.8}}, "shares_within_0.3_eV_of_the_valence_band_top_percent": {"Tl 6s": 38, "H 1s": 33, "B 2p": 27, "the rest": 2}, "shares_within_0.3_eV_of_the_conduction_band_bottom_percent": {"Tl 6p": 72, "B 2p": 7, "H 1s": 7, "the rest": 13}, "shares_of_the_highest_filled_state_percent": {"Tl 6s": 39, "H 1s": 33, "B 2p": 26, "the rest": 2}, "shares_of_the_lowest_empty_state_percent": {"Tl 6p": 74, "H 1s": 7, "B 2p": 7, "the rest": 13}}, "ground_state": {"method": "r²SCAN", "program": "our DFT code", "energy_above_hull_meV_per_atom": 3, "magnetic_order": "none"}, "notes_on_the_results": {"notes": ["The highest energy at which K 3p holds most of the states is −11.59 eV, and the next band begins 2.15 eV above that."]}, "run_times": {"this_property": ["Our DFT code, r²SCAN single point with density of states (12 atoms, 6×6×6 k-mesh, 14×14×14 k-mesh for the density of states): 9 s on 16 vCPUs (Intel Xeon)."]}}